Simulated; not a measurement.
{"formula": "FrPaTe3", "space_group": "Pm-3m", "property": "refractive index and optical absorption", "method": {"name": "r²SCAN with spin–orbit coupling, by independent particles, with the shift that would give HSE06's gap without the coupling, and without excitons, local fields or phonons", "program": "dft", "known_error": "In our tests it missed 15 measured gaps of compounds of Tl, Pb or Bi by 0.4 eV on average, mostly too low, and eight refractive indices were 4% too high."}, "notes": ["Each transition is smeared by 0.1 eV, which limits how well an onset is placed.", "The remaining notes are on the crystal's structure and ground state.", "Nearly all the compounds of Fr from which the hull is built are copies of like elements' compounds, so a missing competing phase is likelier than usual.", "Few compounds of Pa have been made, so a missing competing phase is likelier than usual.", "The ground state's two gaps alone don't show whether spin–orbit coupling has inverted the bands.", "Without spin–orbit coupling, a narrow gap in r²SCAN+rVV10 of a compound of Sb, Te, Hg or Tl can be too wide as well as too narrow.", "With spin–orbit coupling a gap in r²SCAN+rVV10 is usually too narrow, unless the bands are inverted, so it needn't be nearer the real one than the gap without."], "caution": "Some of these results are doubtful; see the notes after them.", "structure": {"cell": {"a": 5.923}, "sites": [["Fr", "1a", 0, 0, 0], ["Pa", "1b", 0.5, 0.5, 0.5], ["Te", "3c", 0, 0.5, 0.5]], "relaxed_in": "r²SCAN+rVV10", "starting_structure": "a guess, made by putting other elements into another crystal's structure, with its cell estimated from like compounds, by learned potentials and a fit to DFT's volumes"}, "values": {"refractive_index_at_long_wavelengths": 3.7, "electronic_permittivity": 13.7, "refractive_index_at_589_nm": 2.83, "abbe_number": null, "onset_of_direct_absorption_at_1_per_μm_eV": 0.53, "onset_above_band_gap_eV": 0.05, "onset_of_direct_absorption_at_10_per_μm_eV": 0.74, "direct_absorption_at_589_nm_per_μm": 22, "efficiency_of_an_ideal_solar_cell_0.5_μm_thick_by_direct_absorption_percent": 13.8}, "ground_state": {"method": "r²SCAN+rVV10", "program": "dft", "energy_above_hull_meV_per_atom": 0, "magnetic_order": "none"}, "notes_on_the_results": {"notes": ["Every transition is moved up by 0.35 eV, which without the coupling would make the least direct gap 0.91 eV, as in HSE06. The coupling narrows r²SCAN's least direct gap by 0.38 eV, to 0.18 eV, which the shift makes 0.53 eV. It narrows r²SCAN's band gap by 0.36 eV, and the same change turns the 0.85 eV in HSE06 into 0.49 eV.", "Up to 8 eV, the mean ε₂, smoothed by 0.1 eV, has 5 peaks, of which the lowest in energy and the most prominent are 10 at 0.8 eV, 8.1 at 2.6 eV, 7.0 at 4.2 eV and 5.8 at 7.6 eV.", "Light of 589 nm lies above the direct gap, so the index there is the real part of a complex one, which we haven't tested and which can change fast with the wavelength. The index doesn't rise from 656 nm to 486, where it is 2.77 and 2.76, so it has no Abbe number.", "Sunlight (AM1.5G) offers 66.8 mA/cm² above the band gap of 0.49 eV, of which a film 500 nm thick on a mirror, with no reflection at its front, absorbs 65.1. With only the radiative loss of a perfect absorber with that gap, a film's efficiency would be 13.8%. That is as uncertain as the absorption near the edge.", "Without the coupling, by the same functional and shift, absorption would reach 1 per μm at 0.91 eV, which is 0.06 eV above its band gap of 0.85 eV; at 589 nm the absorption would be 19 per μm and the index 2.66; a film's efficiency would be 27.1%.", "The shift exceeds the unshifted direct gap with the coupling, so the strength of the absorption near the edge is uncertain. r²SCAN misplaces the f levels of Pa, so the transitions from or to them are unreliable."]}, "run_times": {"this_property": ["r²SCAN single point, 2 runs (5 atoms): 12 s (54 k-points) and 15 s (256 k-points) on 4 vCPUs (Intel Xeon).", "r²SCAN single point with band energies, 3 runs (5 atoms, 108 k-points): from 14 s (bands at 15 k-points) to 18 s (bands at 10 k-points) on 4 vCPUs (Intel Xeon), summing to 49 s.", "HSE06 single point with band energies (5 atoms, 5×5×5 k-mesh, bands at 3 k-points): 14 min on 16 vCPUs (AMD EPYC).", "HSE06 single point (5 atoms, 5×5×5 k-mesh): 17 min on 16 vCPUs (Intel Xeon).", "r²SCAN+SOC single point with band energies (5 atoms, 5×5×5 k-mesh, with a search for the band edges over many further k-points): 22 s on 16 vCPUs (AMD EPYC).", "r²SCAN+SOC ground state and band symmetries (5 atoms, 6×6×6 k-mesh): 41 s on 16 vCPUs (Intel Xeon).", "r²SCAN+SOC single point with independent-particle optics (5 atoms, 128 k-points, 16,000-point k-mesh for the optics, 96 empty bands): 14 min on 16 vCPUs (AMD EPYC).", "r²SCAN single point with independent-particle optics (5 atoms, 128 k-points, 16,000-point k-mesh for the optics, 48 empty bands): 2.1 min on 16 vCPUs (Intel Xeon).", "r²SCAN single point with independent-particle optics (5 atoms, 256 k-points, 48 empty bands, k·p interpolation between the k-points): 2.0 min on 4 vCPUs (Intel Xeon).", "Together these used 13 vCPU-hours."]}}